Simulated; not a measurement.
{"formula": "ZnVP2O7", "space_group": "P2_1/c", "property": "relaxed structure and formation energy", "method": {"name": "r²SCAN+U (U = 1 eV on V)", "program": "dft", "known_error": "On oxides and halides with a U in our tests, it missed measured formation enthalpies by 0.03 eV per atom and volumes by 1% on average. Its competing phases and elements may have used any of our builds. Put on one zero, their energies agreed within 0.13 meV per atom in nine of ten, but about one magnetic run in fifty ended in another state."}, "notes": ["A learned potential took the relaxation's first steps, and DFT finished it. No distortion of lower symmetry was looked for, except any that an order of spins or orbitals brings, so the crystal may be unstable against one.", "The hull is built from a list of measured and predicted phases of these elements, in the same method. Most of those were relaxed by a learned potential and then loosely by DFT, which in a few left the potential's cell as it was.", "The energies of the metals with a U, and of O₂, F₂ and Cl₂, each have a shift that is fitted to measured formation enthalpies.", "A label such as P1 counts that element's sites, in the structure's order.", "The formation energy is relative to hcp Zn, V's fitted energy, black P (measured enthalpies usually start from red P or else from white P, which lies higher) and O₂'s fitted energy.", "The relaxed crystal is itself among the listed phases, one from the Materials Project.", "In our tests on oxides, the gap in r²SCAN with a U missed measured ones by 0.5 eV on average, and was about as often too wide as too narrow.", "r²SCAN+U can choose the wrong magnetic order, or give one to a crystal that really has none."], "caution": "Some of these results are doubtful; see the notes after them.", "structure": {"cell": {"a": 7.031, "b": 8.447, "c": 9.036, "beta": 113}, "sites": [["Zn", "4e", 0.1949, 0.0562, 0.3122], ["V", "4e", 0.2654, 0.0747, 0.8938], ["P", "4e", 0.0312, 0.7199, 0.9679], ["P", "4e", 0.4359, 0.7305, 0.2533], ["O", "4e", 0.0177, 0.0896, 0.6584], ["O", "4e", 0.0507, 0.6171, 0.402], ["O", "4e", 0.1226, 0.2244, 0.4508], ["O", "4e", 0.2487, 0.666, 0.0965], ["O", "4e", 0.3833, 0.2371, 0.3009], ["O", "4e", 0.3798, 0.612, 0.801], ["O", "4e", 0.4719, 0.6009, 0.3784]], "relaxed_in": "r²SCAN+U (U = 1 eV on V)", "before_relaxation": {"source": "a calculated one from the Materials Project", "space_group": "P2_1/c", "cell": {"a": 7.115, "b": 8.561, "c": 9.194, "beta": 113.07}, "sites": [["Zn", "4e", 0.1981, 0.0568, 0.3165], ["V", "4e", 0.2645, 0.0738, 0.8902], ["P", "4e", 0.0326, 0.7241, 0.9697], ["P", "4e", 0.4386, 0.7335, 0.2576], ["O", "4e", 0.011, 0.091, 0.6519], ["O", "4e", 0.0492, 0.6156, 0.3993], ["O", "4e", 0.1213, 0.2289, 0.4508], ["O", "4e", 0.2485, 0.6758, 0.1015], ["O", "4e", 0.3839, 0.2392, 0.299], ["O", "4e", 0.3887, 0.6113, 0.8117], ["O", "4e", 0.4736, 0.6, 0.3769]]}}, "values": {"formation_energy_eV_per_atom": -2.378, "energy_above_hull_meV_per_atom": 14, "band_gap_eV": 2.36, "gap_is_direct": true, "least_direct_gap_eV": 2.36, "density_g_per_cm3": 3.9, "volume_Å3_per_atom": 11.23, "magnetic_order": "antiferromagnetic", "kind_of_order_is_decided_in_this_method": true, "net_moment_μB_per_formula_unit": 0.0, "dimensions_of_bonding": 3, "is_polar": false, "nearest_neighbours_Å": {"P–O": 1.5, "Zn–O": 1.95, "V–O": 2.11}, "neighbours": {"Zn": "5 O at 1.95 to 2.09 Å", "V": "6 O at 2.11 to 2.24 Å [VO₆ octahedron, angles 77 to 112°]", "P1 and P2": "4 O at 1.50 to 1.61 Å", "O1, O2, O3 and O5": "1 P at 1.53 Å, 1 Zn at 2.03 to 2.09 Å and 1 V at 2.11 to 2.24 Å", "O4": "2 P at 1.58 and 1.61 Å (141° apart)", "O6": "1 P at 1.50 Å and 1 Zn at 1.95 Å (P–O–Zn 156°)", "O7": "1 P at 1.52 Å and 2 V at 2.12 and 2.17 Å"}, "shortest_distances_of_other_pairs_Å": {"Zn–V": 3.2, "V–V": 3.35}, "lowest_mixture_of_other_formulas": [{"formula": "VPO4", "space_group": "Cmcm", "share_of_atoms": 0.364, "formation_energy_eV_per_atom": -2.574, "structure_is_from": "the Materials Project"}, {"formula": "Zn2P2O7", "space_group": "Pbcm", "share_of_atoms": 0.333, "formation_energy_eV_per_atom": -2.282, "structure_is_from": "the Materials Project"}, {"formula": "Zn3V4(PO4)6", "space_group": "P-1", "share_of_atoms": 0.28, "formation_energy_eV_per_atom": -2.454, "structure_is_from": "the Materials Project"}, {"formula": "ZnP2", "space_group": "P4_12_12", "share_of_atoms": 0.023, "formation_energy_eV_per_atom": -0.331, "structure_is_from": "the Materials Project"}], "energy_above_that_mixture_meV_per_atom": 14}, "notes_on_the_results": {"notes": ["Through its 5 O, Zn shares edges with 2 V, and corners with 5 P. Through its 6 O, V shares edges with 2 Zn and 1 V, and corners with 6 P. Through its 4 O, P1 shares corners with 3 Zn, 3 V and 1 P (P–O–P 141°). Through its 4 O, P2 shares corners with 2 Zn, 3 V and 1 P (P–O–P 141°).", "The Zn₂P₂O₇ in the mixture lies 3 meV per atom below a measured form, which is in space group C2/c (COD 2310787).", "Learned potentials relaxed some other structures of this formula and put them higher, and DFT didn't calculate them, so one may still be lower. The nearest is in space group P-1, and is estimated to lie about 25 meV per atom higher.", "Occupations of the d shells' natural orbitals, out of 1 for each spin, with U = 1 eV on V: V, majority 0.99 × 3, 0.13, 0.12 and minority 0.11, 0.10, 0.03 × 3.", "The band gap is direct, at Γ."]}, "run_times": {"relaxation_and_ground_state": ["The learned potential PET-OMat, first guess at the structure, which DFT may not use (44 atoms): 15 s on 4 vCPUs (AMD EPYC).", "r²SCAN+U single point, 20 runs: from 9 s (44 atoms, 24 k-points, spin-polarised, light settings) to 84 s (44 atoms, 72 k-points, spin-polarised) on 16 vCPUs (AMD EPYC), summing to 8.5 min.", "r²SCAN+U relaxation (44 atoms, 24 k-points, spin-polarised, 6 steps): 44 s on 16 vCPUs (AMD EPYC).", "r²SCAN+U single point with band energies, 2 runs (44 atoms, 72 k-points, spin-polarised): 73 s (bands at 5 k-points) and 2.4 min (bands at 73 k-points) on 16 vCPUs (AMD EPYC).", "Together these used 3.4 vCPU-hours."]}}